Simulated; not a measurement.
{"formula": "Ti12ZnIn3", "space_group": "P4/mmm", "property": "a calculation that gave no result", "of": {"calculation": "magnetocrystalline anisotropy", "settings": {"functional": "r2SCAN", "self-consistent": false}}, "method": {"name": "magnetocrystalline anisotropy, for the crystal as relaxed in r²SCAN", "program": "dft"}, "notes": ["The remaining notes are on the crystal's structure and ground state.", "r²SCAN can give a metal moments that are too large, or that the real one lacks, and can choose the wrong order."], "structure": {"cell": {"a": 4.182, "c": 16.628}, "sites": [["Ti", "1a", 0, 0, 0], ["Ti", "1b", 0, 0, 0.5], ["Ti", "2g", 0, 0, 0.2433], ["Ti", "4i", 0, 0.5, 0.1163], ["Ti", "4i", 0, 0.5, 0.3719], ["Zn", "1c", 0.5, 0.5, 0], ["In", "1d", 0.5, 0.5, 0.5], ["In", "2h", 0.5, 0.5, 0.2445]], "relaxed_in": "r²SCAN", "starting_structure": "a calculated one from the Alexandria database"}, "ground_state": {"method": "r²SCAN", "program": "dft", "energy_above_hull_meV_per_atom": 14, "magnetic_order": "ferromagnetic"}, "notes_on_the_results": {"notes": ["The anisotropy is not settled, since in r²SCAN the spins don't keep the calculated order."]}, "run_times": {"this_calculation": ["r²SCAN single point with force-theorem magnetic anisotropy (16 atoms, 243 k-points, spin-polarised): 7.1 min on 16 vCPUs (Intel Xeon)."]}}